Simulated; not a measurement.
{"formula": "Ag2MgScF7", "space_group": "Imm2", "property": "electric field gradients and quadrupole couplings", "method": {"name": "r²SCAN", "program": "dft", "known_error": "In our tests on 74 crystals, 83 quadrupole couplings of various elements lay typically 10% from the measured ones, and within 25% four times in five, though small ones can be far off."}, "notes": ["The gradients are for atoms at rest. Vzz is the tensor's principal value of largest size. A coupling is the size of eQVzz/h, for the isotope's tabulated quadrupole moment Q (Stone, IAEA, INDC(NDS)-0833, 2021). A site's number counts its element's sites in the structure's order.", "The remaining notes are on the crystal's structure and ground state.", "r²SCAN puts Cu's and Ag's filled d levels too high, so such a compound's gap is typically 1 to 2 eV too narrow, and can close."], "caution": "Some of these results are doubtful; see the notes after them.", "structure": {"cell": {"a": 7.408, "b": 10.487, "c": 7.779}, "sites": [["Ag", "4c", 0.2431, 0, 0], ["Ag", "4d", 0, 0.2632, 0.2132], ["Mg", "4c", 0.2483, 0, 0.4644], ["Sc", "4d", 0, 0.2482, 0.7166], ["F", "2a", 0, 0, 0.3841], ["F", "2b", 0, 0.5, 0.0402], ["F", "4d", 0, 0.1535, 0.9452], ["F", "4d", 0, 0.349, 0.4921], ["F", "8e", 0.1983, 0.1325, 0.6393], ["F", "8e", 0.1995, 0.3674, 0.7884]], "relaxed_in": "r²SCAN", "starting_structure": "a calculated one from the Materials Cloud three-dimensional crystals database, as copied in the data set Massive Atomic Diversity"}, "values": {"sites": {"Ag1": {"Vzz_1e21_V_per_m2": 6.0, "asymmetry": 0.31}, "Ag2": {"Vzz_1e21_V_per_m2": -4.33, "asymmetry": 0.9}, "Mg": {"Vzz_1e21_V_per_m2": -1.06, "asymmetry": 0.11, "isotope": "25Mg", "quadrupole_coupling_size_MHz": 5.1, "highest_NQR_line_MHz": 1.53}, "Sc": {"Vzz_1e21_V_per_m2": 2.21, "asymmetry": 0.59, "Vzz_axis": "at 67° to its shortest bond (to F)", "isotope": "45Sc", "quadrupole_coupling_size_MHz": 11.8, "highest_NQR_line_MHz": 2.43}, "F1": {"Vzz_1e21_V_per_m2": 3.03, "asymmetry": 0.12}, "F2": {"Vzz_1e21_V_per_m2": 2.85, "asymmetry": 0.43}, "F3": {"Vzz_1e21_V_per_m2": 1.76, "asymmetry": 0.49}, "F4": {"Vzz_1e21_V_per_m2": 1.57, "asymmetry": 0.52}, "F5": {"Vzz_1e21_V_per_m2": 2.69, "asymmetry": 0.95}, "F6": {"Vzz_1e21_V_per_m2": 2.42, "asymmetry": 0.63}}}, "ground_state": {"method": "r²SCAN", "program": "dft", "energy_above_hull_meV_per_atom": 8, "magnetic_order": "none"}, "notes_on_the_results": {"notes": ["Where the asymmetry is near 1, Vzz's sign and axis say little."]}, "run_times": {"this_property": ["r²SCAN single point with electric field gradients (22 atoms, 5×5×5 k-mesh): 26 s on 4 vCPUs (AMD EPYC)."]}}